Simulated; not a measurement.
{"formula": "CsUO2(NO3)3", "space_group": "R-3c", "property": "electronic permittivity and Born charges", "method": {"name": "HSE06 perturbation theory, with the ions held, on the structure from r²SCAN", "program": "dft", "known_error": "In our tests of HSE06 on 19 crystals without moments, the electronic permittivity was typically 2% from the measured one, and at worst 35% too low, but no tested crystal had Pa or a heavier actinide."}, "notes": ["The indices and the reflectance, at normal incidence, hold well below the gap and above the vibrations, and the polarisability is by Clausius and Mossotti's relation. A single permittivity is a mean over directions, and the single index and the reflectance follow from the mean electronic permittivity. The principal indices are listed lowest first, and the birefringence is their spread.", "Tensors have x along a and y in the plane of a and b, and a Born tensor is that of the atom at its site's listed position, with a row for each direction of the field. An element's sites are numbered in the structure's order.", "The structure's stability wasn't tested in HSE06.", "The values leave out spin–orbit coupling.", "The remaining notes are on the crystal's structure and ground state.", "Where empty 5f levels set the gap, that in r²SCAN can be far narrower than a hybrid functional's, and we haven't tested it against measurement.", "With spin–orbit coupling a gap in r²SCAN is usually too narrow, so it needn't be nearer the real one than the gap without."], "values": {"electronic_permittivity": 2.33, "refractive_index": 1.53, "principal_refractive_indices": [1.43, 1.573, 1.573], "birefringence": 0.143, "reflectance_below_the_gap": 0.044, "electronic_polarisability_Å3_per_formula_unit": 19.4, "electronic_permittivity_tensor": [[2.48, 0, 0], [0, 2.48, 0], [0, 0, 2.05]], "born_charges_e": [{"site": "Cs", "mean": 1.41, "tensor": [[1.32, 0.15, 0], [-0.15, 1.32, 0], [0, 0, 1.61]]}, {"site": "U", "mean": 4.23, "tensor": [[3.88, 0, 0], [0, 3.88, 0], [0, 0, 4.94]]}, {"site": "N", "mean": 1.96, "tensor": [[3.36, 0, 0], [0, 2.24, 0.13], [0, 0.06, 0.28]]}, {"site": "O1", "mean": -1.14, "tensor": [[-0.53, -0.02, 0], [0.02, -0.53, 0], [0, 0, -2.37]]}, {"site": "O2", "mean": -1.02, "tensor": [[-2.1, 0, 0], [0, -0.59, -0.08], [0, -0.05, -0.36]]}, {"site": "O3", "mean": -1.03, "tensor": [[-1.06, -0.01, -0.08], [-0.04, -1.78, 0.06], [-0.05, 0.03, -0.26]]}]}, "structure": {"cell": {"a": 9.688, "c": 19.514}, "sites": [["Cs", "6b", 0, 0, 0], ["U", "6a", 0, 0, 0.25], ["N", "18e", 0.3012, 0, 0.25], ["O", "12c", 0, 0, 0.1595], ["O", "18e", 0.4262, 0, 0.25], ["O", "36f", 0.0384, 0.4999, 0.9123]], "relaxed_in": "r²SCAN", "starting_structure": "a calculated one from the Materials Project"}, "ground_state": {"method": "r²SCAN", "program": "dft", "energy_above_hull_meV_per_atom": 0, "magnetic_order": "none"}, "run_times": {"this_property": ["HSE06 single point (32 atoms, 9 k-points): 70 s on 16 vCPUs (AMD EPYC).", "HSE06 DFPT permittivity and Born charges with their ground state (32 atoms, 9 k-points): 4.0 min on 32 vCPUs (AMD EPYC).", "Together these used 2.4 vCPU-hours."]}}